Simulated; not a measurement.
{"formula": "CaAu8Ga4", "space_group": "I4/mmm", "property": "optical response and colour of a metal", "method": {"name": "r²SCAN", "program": "dft", "known_error": "In our tests on 21 metals, its reflectance near 633 nm missed the measured one by 4 percentage points in the median, but by 19 to 28 in copper, TiN and AuAl₂, and in an earlier test by 38 in VN."}, "notes": ["The spectrum is that of independent particles, without local fields or spin–orbit coupling. The free electrons' damping isn't calculated, but taken as 0.1 eV. The transitions between bands are smeared by 0.1 eV, and their lifetimes, which would smooth peaks and dips, are left out.", "A reflectance is a flat surface's at normal incidence, and the colour is that of its mirror reflection in daylight. They and ε are means over polarisations. The film is free-standing and has that mean ε, and the sunlight is AM1.5G. The sphere is far smaller than the wavelength, and a value for a range is a mean over photon energy.", "r²SCAN puts the filled d bands of Au too high, so any transitions from them begin too low, in a true metal by some tenths of an eV.", "The lowest plasmon is taken as the first energy at which ε₁ rises through zero with an ε₂ under 2, or under 5 if that zero is sharp."], "values": {"unscreened_plasma_energy_of_free_electrons_eV": 6.05, "least_unscreened_plasma_energy_over_polarisations_eV": 5.68, "polarisation_of_plasmon_and_onset": "along c", "lowest_plasmon_eV": null, "interband_onset_eV": null, "reflectance_percent": {"450 nm": 68, "550 nm": 72, "633 nm": 75, "650 nm": 76}, "permittivity_at_633_nm": {"ε1": -17, "ε2": 17}, "interband_ε2": {"0.5 eV": 118, "0.75 eV": 61, "1 eV": 38, "1.25 eV": 30, "1.5 eV": 26, "2 eV": 15, "3 eV": 6.8, "5 eV": 5.2}, "plasmonic_quality_−ε1/ε2_at_633_nm": 1.0, "colour_CIELAB": {"L*": 88, "a*": 0, "b*": 3, "C*": 3}, "sunlight_absorbed_by_an_opaque_piece_percent": 24, "daylight_through_a_10_nm_film_percent": 26, "width_of_hyperbolic_range_eV": 0.0, "absorption_of_a_small_sphere_in_water_um2_per_um3": {"400 to 700 nm": 18, "700 to 1350 nm": 2.9}, "mean_interband_ε2_from_800_to_2500_nm": 48}, "structure": {"cell": {"a": 9.143, "c": 5.597}, "sites": [["Ca", "2a", 0, 0, 0], ["Au", "8i", 0.3266, 0, 0], ["Au", "8j", 0.279, 0.5, 0], ["Ga", "8f", 0.25, 0.25, 0.25]], "relaxed_in": "r²SCAN", "starting_structure": "a calculated one from the Alexandria database"}, "ground_state": {"method": "r²SCAN", "program": "dft", "energy_above_hull_meV_per_atom": 63, "magnetic_order": "none"}, "notes_on_the_results": {"notes": ["The free electrons' plasma energy is 6.05 eV (5.7 across c and 6.7 along c). The plasmon is given for light polarised along c, where the crystal conducts best. That polarisation's ε₁ first rises through zero at 10.55 eV, but with an ε₂ of 2.2 that is too damped to count as a plasmon. With such a loss a zero counts only if its width is under a fifth of its energy, and this one's width is 8.73 eV. That polarisation has no plasmon up to 22 eV.", "For light polarised along c, the ε₂ of the transitions between bands is already over 1 at 0.3 eV, the lowest energy that is looked at, so no onset is given.", "At 633 nm, depending on the polarisation, it reflects 72% across c and 80% along c, a contrast of 8 points.", "The absorption of a small sphere of it in water has no strong, clear peak between 0.5 and 5 eV, but rises to 86 μm² per μm³ by 5 eV. The sphere's plasmon needs ε₁ near −3.5 and a small ε₂."]}, "run_times": {"this_property": ["r²SCAN single point with independent-particle optics (13 atoms, 256 k-points, 128-point k-mesh for the optics, 183 bands, k·p interpolation between the k-points): 3.9 min on 4 vCPUs (Intel Xeon)."]}}